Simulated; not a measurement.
{"material": "amorphous Zn₅₀Sn₂₉Ga₂₁ oxide", "family": "amorphous oxide semiconductors", "design": {"base": "Zn", "second": "Ga", "second_percent": 21, "third": "Sn", "third_percent": 29, "fourth": null, "fourth_percent": 0}, "nominal_atomic_percent": {"Ga": 8.77, "O": 58.25, "Sn": 12.11, "Zn": 20.88}, "method": "One cell of this glass, which learned potentials quenched from the melt and DFT then relaxed. One cell's values scatter about the glass's. Springs kept the hot anions from pairing. So fast a quench leaves more disorder than a real glass has, and the composition may really crystallise or unmix. VASP then calculated the cells in r²SCAN+rVV10 at one k-point, without spin. A cell counts as relaxed if no force is over 0.15 eV/Å. A learned potential proposes how the ions follow a strain or a field, and directions in which it slides are pinned. That can leave one cell's modulus a fifth too high. The moduli are Voigt's averages, an upper bound. Neighbours are counted within 1.32 times the cation's usual distance to its three nearest anions, and their means are over the cations. The mean bond length averages each kind of bond's median. The formation energy is from the elements' crystals and molecules, whose runs had their own cutoff and k-meshes, with no correction. The electrons' responses are plain r²SCAN's. The spectrum is of independent electrons on a finer mesh, with the empty bands raised by HSE06's shift. Tauc's line is fitted where α is 30,000 to 200,000 per cm, and no gap is given where it ends well below the cells' lowest transitions. The index is at 633 nm, from ε∞ in a finite field, with that spectrum's dispersion.", "check_against_measurements": {"summary": "Against measurements on dense films and bulk glasses of oxides and oxynitrides, this method's mean error, and its root-mean-square error in a change, were: density 1% low and 5% (45 cases); Young's modulus 18% low and 21% (29 cases); index 1% high and 3% (34 cases); dielectric constant κ 3% low and 37% (76 cases); Tauc gap 13% low and 23% (31 cases, and 1 with no value). Over amorphous materials of all sorts, they were 1% high and 2% for 50 bond lengths, and 1% high and 13% for 53 coordination numbers. No formation energy or thermal conductivity was compared.", "properties": {"density": {"bar": "met", "least_change_taken_as_resolved": "12%"}, "Young's modulus": {"bar": "missed, with an error in a change of 21% (23% among films), against a bar of 11% and 64% for predicting no change", "least_change_taken_as_resolved": "26%"}, "refractive index": {"bar": "missed, with an error in a change of 4.1% among films, against a bar of 3.5% and 19% for predicting no change", "least_change_taken_as_resolved": "7%"}, "dielectric constant κ": {"bar": "missed, with an error in a change of 37% (45% among films), against a bar of 15% and 90% for predicting no change", "least_change_taken_as_resolved": "57%"}, "mean bond length": {"bar": "missed, with an error in a change of 2.7% among films, against a bar of 2% and 22% for predicting no change", "least_change_taken_as_resolved": "4%"}, "mean coordination number": {"bar": "missed, with an error in a change of 13% (15% among films), against a bar of 10% and 69% for predicting no change", "least_change_taken_as_resolved": "17%"}}}, "atoms_in_the_cell": {"Ga": 10, "O": 60, "Sn": 12, "Zn": 21}, "density_g_per_cm3": 6.027, "youngs_modulus_gpa": 114.563, "mean_coordination": 4.907, "mean_bond_length_angstrom": 2.002, "formation_energy_ev_per_atom": -1.75, "bulk_modulus_gpa": 112.964, "shear_modulus_gpa": 43.037, "failures": [], "structure_from_the_learned_potential": {"cubic_cell_side_angstrom": 10.748, "positions_angstrom": {"Ga": [[3.734, 4.591, 10.709], [5.835, 4.489, 8.218], [2.185, 1.718, 6.189], [2.565, 7.391, 0.019], [1.7, 6.547, 4.263], [0.053, 6.793, 7.377], [5.865, 0.041, 2.423], [6.928, 9.624, 5.371], [7.679, 6.601, 2.809], [2.863, 8.837, 2.78]], "O": [[1.09, 5.767, 8.516], [2.586, 8.908, 7.156], [2.874, 0.961, 10.041], [9.744, 8.987, 0.708], [10.039, 3.376, 9.506], [1.359, 2.856, 7.381], [0.869, 10.692, 8.291], [3.731, 2.811, 1.621], [9.714, 5.237, 6.782], [1.009, 0.545, 5.393], [4.672, 9.24, 9.471], [6.427, 2.035, 5.917], [7.321, 8.773, 9.222], [1.014, 3.532, 4.49], [0.06, 1.227, 10.598], [9.2, 5.703, 10.058], [2.471, 5.34, 2.918], [6.968, 9.785, 1.166], [8.095, 0.915, 9.684], [1.963, 3.95, 10.636], [6.627, 4.928, 6.321], [4.583, 4.417, 4.007], [1.199, 8.274, 3.488], [9.866, 10.296, 3.941], [1.909, 8.889, 9.989], [6.1, 6.896, 3.685], [9.078, 2.782, 4.586], [8.934, 1.167, 1.941], [9.748, 7.865, 8.608], [3.4, 0.921, 7.384], [7.707, 8.005, 5.809], [3.507, 2.18, 5.016], [10.296, 3.72, 1.397], [8.92, 7.979, 2.973], [7.496, 6.839, 0.995], [5.966, 1.818, 2.95], [10.552, 8.244, 6.254], [6.488, 5.949, 9.15], [5.788, 0.814, 8.433], [5.164, 9.795, 5.642], [1.72, 1.793, 2.579], [8.255, 4.996, 3.536], [4.072, 10.326, 2.758], [4.72, 6.959, 7.04], [7.185, 10.253, 3.678], [7.348, 3.394, 8.386], [8.061, 10.547, 6.576], [3.538, 6.222, 9.712], [10.702, 6.018, 3.664], [5.013, 5.159, 1.227], [4.218, 4.065, 7.38], [3.483, 7.53, 4.199], [7.422, 3.484, 0.73], [1.75, 10.138, 1.7], [4.942, 3.52, 9.839], [3.583, 7.633, 1.557], [5.236, 0.782, 0.634], [9.481, 1.856, 7.192], [1.68, 6.062, 6.071], [0.912, 6.668, 0.628]], "Sn": [[3.253, 0.81, 1.288], [8.686, 9.961, 2.273], [2.897, 3.366, 3.458], [0.357, 5.096, 10.267], [6.327, 10.401, 10.029], [8.646, 7.656, 10.285], [0.169, 1.761, 8.585], [10.126, 4.124, 3.363], [8.902, 2.264, 0.294], [4.403, 6.144, 2.879], [7.513, 1.528, 7.666], [2.933, 10.084, 8.728]], "Zn": [[9.63, 8.301, 4.683], [3.1, 5.778, 7.583], [0.867, 0.188, 3.371], [5.167, 3.695, 5.664], [4.846, 0.863, 5.987], [0.006, 7.415, 2.158], [3.927, 8.349, 5.938], [6.787, 5.208, 0.176], [0.715, 4.347, 6.308], [6.206, 6.709, 5.751], [4.172, 2.122, 8.801], [0.959, 9.706, 6.543], [1.101, 2.554, 0.92], [0.544, 10.013, 0.012], [7.367, 2.176, 4.041], [8.771, 4.646, 8.418], [8.545, 8.838, 7.481], [5.696, 2.809, 1.264], [9.736, 1.004, 5.397], [5.3, 7.476, 8.866], [8.296, 4.617, 5.52]]}}, "structure_relaxed_by_dft": {"cubic_cell_side_angstrom": 10.706, "positions_angstrom": {"Ga": [[3.72, 4.542, 10.69], [5.829, 4.47, 8.174], [2.182, 1.723, 6.146], [2.571, 7.356, 0.01], [1.688, 6.53, 4.255], [0.084, 6.772, 7.359], [5.826, 0.052, 2.412], [6.912, 9.562, 5.351], [7.629, 6.572, 2.798], [2.848, 8.819, 2.767]], "O": [[1.1, 5.741, 8.517], [2.553, 8.841, 7.134], [2.843, 0.988, 9.972], [9.696, 8.956, 0.705], [9.996, 3.371, 9.468], [1.387, 2.858, 7.373], [0.849, 10.642, 8.252], [3.702, 2.823, 1.589], [9.674, 5.228, 6.763], [1.014, 0.544, 5.349], [4.639, 9.206, 9.444], [6.434, 2.012, 5.871], [7.28, 8.744, 9.166], [1.028, 3.528, 4.478], [0.041, 1.213, 10.566], [9.154, 5.684, 10.062], [2.445, 5.327, 2.884], [6.934, 9.753, 1.153], [8.057, 0.897, 9.652], [1.948, 3.914, 10.58], [6.593, 4.886, 6.303], [4.546, 4.434, 4.012], [1.175, 8.266, 3.48], [9.821, 10.248, 3.928], [1.903, 8.85, 9.943], [6.064, 6.898, 3.689], [9.063, 2.774, 4.577], [8.876, 1.183, 1.95], [9.739, 7.84, 8.607], [3.386, 0.894, 7.331], [7.7, 7.941, 5.787], [3.52, 2.168, 4.974], [10.265, 3.73, 1.391], [8.874, 7.948, 2.948], [7.418, 6.843, 0.987], [5.929, 1.838, 2.923], [10.497, 8.217, 6.238], [6.516, 5.938, 9.089], [5.762, 0.817, 8.377], [5.145, 9.727, 5.625], [1.712, 1.785, 2.578], [8.206, 4.969, 3.522], [4.036, 10.313, 2.767], [4.697, 6.896, 7.031], [7.151, 10.241, 3.671], [7.337, 3.368, 8.365], [8.05, 10.496, 6.549], [3.557, 6.18, 9.676], [10.64, 6.014, 3.673], [5.008, 5.145, 1.237], [4.194, 3.989, 7.371], [3.455, 7.502, 4.188], [7.412, 3.485, 0.745], [1.737, 10.097, 1.668], [4.96, 3.501, 9.821], [3.596, 7.625, 1.546], [5.195, 0.779, 0.616], [9.467, 1.846, 7.17], [1.673, 6.045, 6.067], [0.925, 6.639, 0.648]], "Sn": [[3.225, 0.815, 1.26], [8.644, 9.93, 2.265], [2.889, 3.366, 3.436], [0.345, 5.07, 10.259], [6.29, 10.364, 9.975], [8.589, 7.633, 10.244], [0.191, 1.763, 8.563], [10.087, 4.116, 3.356], [8.862, 2.255, 0.283], [4.384, 6.14, 2.868], [7.499, 1.518, 7.628], [2.914, 10.047, 8.682]], "Zn": [[9.599, 8.216, 4.655], [3.08, 5.734, 7.595], [0.857, 0.17, 3.346], [5.148, 3.643, 5.631], [4.844, 0.844, 5.947], [10.701, 7.41, 2.138], [3.902, 8.295, 5.931], [6.756, 5.193, 0.168], [0.706, 4.323, 6.298], [6.172, 6.668, 5.733], [4.143, 2.154, 8.717], [0.949, 9.672, 6.494], [1.085, 2.535, 0.922], [0.514, 9.957, 10.682], [7.37, 2.13, 3.995], [8.722, 4.668, 8.398], [8.554, 8.795, 7.446], [5.676, 2.807, 1.223], [9.7, 0.982, 5.382], [5.292, 7.449, 8.839], [8.265, 4.58, 5.507]]}}, "run_times": ["melt and quench on the learned potential PET-MAD-S 1.6 (with VASP's single points, to correct its pressure), 6 runs (96 to 103 atoms): 2,341 to 4,306 s each on 16 vCPUs (AMD EPYC, Intel Xeon).", "r²SCAN+rVV10 relaxation in VASP, 6 runs (96 to 103 atoms): 781 to 2,627 s each on 16 vCPUs (AMD EPYC, Intel Xeon).", "r²SCAN response to a field in VASP, 4 runs (96 to 103 atoms): 1,500 to 3,893 s each on 16 vCPUs (AMD EPYC, Intel Xeon).", "r²SCAN+rVV10 force constants in VASP, 4 runs (96 to 103 atoms): 1,283 to 1,990 s each on 16 vCPUs (AMD EPYC, Intel Xeon).", "r²SCAN+rVV10 elastic constants in VASP, 6 runs (96 to 103 atoms): 2,794 to 3,424 s each on 16 vCPUs (AMD EPYC, Intel Xeon).", "HSE06 levels in VASP, 4 runs (96 to 103 atoms): 281 to 366 s each on 16 vCPUs (AMD EPYC, Intel Xeon).", "r²SCAN optical spectrum in VASP, 4 runs (96 to 103 atoms): 1,372 to 2,503 s each on 16 vCPUs (AMD EPYC, Intel Xeon).", "r²SCAN response to a field in VASP (again, by damped steps, as the Born charges had missed their sum rule) (103 atoms): 6,130 s on 16 vCPUs (AMD EPYC)."]}